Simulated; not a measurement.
{"formula": "Ba4AgP", "space_group": "P4/mmm", "property": "electric field gradients and quadrupole couplings", "method": {"name": "r²SCAN", "program": "dft", "known_error": "These runs use the DFT code's usual PAW data, as the ground state did."}, "notes": ["The gradients are for atoms at rest. Vzz is the tensor's principal value of largest size. A coupling is the size of eQVzz/h, for the isotope's tabulated quadrupole moment Q (Stone, IAEA, INDC(NDS)-0833, 2021).", "The gradients are those of the magnetic state, whose order, uneven filling of the orbitals or slight distortion can give a site a gradient or an asymmetry that the structure's symmetry forbids. Where it makes a site's atoms differ, the largest is given. An NQR line leaves out the hyperfine field of that order, which would split it.", "The remaining notes are on the crystal's structure and ground state.", "r²SCAN can give a metal moments that are too large, or that the real one lacks, and can choose the wrong order."], "caution": "Some of these results are doubtful; see the notes after them.", "structure": {"cell": {"a": 5.561, "c": 8.01}, "sites": [["Ba", "4i", 0, 0.5, 0.2664], ["Ag", "1a", 0, 0, 0], ["P", "1d", 0.5, 0.5, 0.5]], "relaxed_in": "r²SCAN", "starting_structure": "a calculated one from the Alexandria database"}, "values": {"sites": {"Ba": {"Vzz_1e21_V_per_m2": 4.63, "asymmetry": 0.53, "Vzz_axis": "at right angles to c", "isotope": "137Ba", "quadrupole_coupling_size_MHz": 26.4, "highest_NQR_line_MHz": 13.8}, "Ag": {"Vzz_1e21_V_per_m2": -1.74, "asymmetry": 0.0}, "P": {"Vzz_1e21_V_per_m2": -0.45, "asymmetry": 0.0}}}, "ground_state": {"method": "r²SCAN", "program": "dft", "energy_above_hull_meV_per_atom": null, "magnetic_order": "ferrimagnetic"}, "notes_on_the_results": {"notes": ["At Ag and P, a coarser mesh of k-points may change the gradient by up to a quarter, or by 0.04 × 10²¹ V/m² where it is small.", "The remaining notes are on the crystal's structure and ground state.", "We don't give the energy above the hull, which is in doubt."]}, "run_times": {"this_property": ["r²SCAN single point with electric field gradients (6 atoms, 1,620 k-points, spin-polarised): 2.5 min on 4 vCPUs (Intel Xeon).", "r²SCAN single point with electric field gradients on a coarser k-mesh as a check (6 atoms, 768 k-points, spin-polarised): 2.1 min on 4 vCPUs (Intel Xeon).", "Together these used 19 vCPU-minutes."]}}